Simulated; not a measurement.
{"formula": "Mn12O7F17", "space_group": "P1", "property": "Bader charges", "method": {"name": "r²SCAN+U (U = 1.7 eV on Mn), with Bader's analysis of the density", "program": "our DFT code", "known_error": "In our tests on over 100 crystals, our DFT code's and VASP's mean charges of an element differed by 0.01 e in the median, and by about 0.3 e at most, in perchlorates, where our DFT code's match a calculation with all the electrons."}, "notes": ["Sites are numbered by element in the order of the structure's list, and are given only where an element's atoms differ by 0.05 e or more.", "A Bader charge is not an oxidation state: in a salt it's usually smaller, and in an alloy it also counts how the atoms share the space.", "Our own script averages the atoms' charges, and gives any maximum of the density on a bond between two like atoms of a non-metal or metalloid to those atoms.", "Electrons between the atoms, as in an electride, count as an atom's unless the density has a maximum there.", "The remaining notes are on the crystal's structure and ground state.", "r²SCAN+U can choose the wrong magnetic order, or give one to a crystal that really has none."], "caution": "The crystal's structure or ground state is in some doubt; see the notes after the results.", "structure": {"cell": {"a": 4.745, "b": 5.698, "c": 15.631, "alpha": 89.37, "beta": 89.72, "gamma": 84.93}, "sites": [["Mn", "1a", 0, 0, 0], ["Mn", "1a", 0.0064, 0.6609, 0.1573], ["Mn", "1a", 0.02, 0.9677, 0.3269], ["Mn", "1a", 0.0253, 0.6711, 0.8195], ["Mn", "1a", 0.0159, 0.6502, 0.488], ["Mn", "1a", 0.4741, 0.4885, 0.3192], ["Mn", "1a", 0.4745, 0.4969, 0.6527], ["Mn", "1a", 0.4806, 0.1695, 0.4947], ["Mn", "1a", 0.5014, 0.5004, 0.9764], ["Mn", "1a", 0.502, 0.1703, 0.8193], ["Mn", "1a", 0.5153, 0.1684, 0.156], ["Mn", "1a", 0.9861, 0.9649, 0.6677], ["O", "1a", 0.2147, 0.71, 0.7133], ["O", "1a", 0.223, 0.7006, 0.3887], ["O", "1a", 0.2831, 0.4305, 0.2056], ["O", "1a", 0.2809, 0.4309, 0.8675], ["O", "1a", 0.28, 0.4485, 0.5489], ["O", "1a", 0.7815, 0.9382, 0.7712], ["O", "1a", 0.7854, 0.9315, 0.1101], ["F", "1a", 0.2079, 0.9515, 0.56], ["F", "1a", 0.2441, 0.7057, 0.0538], ["F", "1a", 0.2622, 0.9272, 0.2155], ["F", "1a", 0.2701, 0.9309, 0.8893], ["F", "1a", 0.2696, 0.2017, 0.3806], ["F", "1a", 0.2776, 0.2012, 0.7137], ["F", "1a", 0.3113, 0.2082, 0.0442], ["F", "1a", 0.7343, 0.4164, 0.4292], ["F", "1a", 0.7244, 0.4431, 0.7543], ["F", "1a", 0.7464, 0.2092, 0.9208], ["F", "1a", 0.7352, 0.2013, 0.2673], ["F", "1a", 0.7319, 0.2017, 0.6087], ["F", "1a", 0.7622, 0.4255, 0.0907], ["F", "1a", 0.7585, 0.9221, 0.4403], ["F", "1a", 0.7909, 0.697, 0.2664], ["F", "1a", 0.7692, 0.7005, 0.5907], ["F", "1a", 0.8185, 0.7032, 0.9287]], "relaxed_in": "r²SCAN+U (U = 1.7 eV on Mn)", "starting_structure": "a calculated one from the Materials Project"}, "values": {"mean_charges_e": {"Mn": 1.81, "O": -1.16, "F": -0.8}, "charges_of_unlike_sites_e": {"Mn1": 1.68, "Mn2": 1.9, "Mn3": 1.73, "Mn4": 1.89, "Mn5": 1.87, "Mn6": 1.73, "Mn7": 1.84, "Mn8": 1.74, "Mn9": 1.68, "Mn10": 1.91, "Mn11": 1.89, "Mn12": 1.89, "O1": -1.13, "O2": -1.17, "O3": -1.17, "O4": -1.17, "O5": -1.15, "O6": -1.17, "O7": -1.19}, "mean_basin_volumes_Å3": {"Mn": 8.9, "O": 13.7, "F": 12.9}}, "ground_state": {"method": "r²SCAN+U", "program": "our DFT code", "energy_above_hull_meV_per_atom": 54, "magnetic_order": "ferromagnetic", "kind_of_order_is_decided_in_this_method": false}, "notes_on_the_results": {"notes": ["The remaining notes are on the crystal's structure and ground state.", "The magnetic order is undecided, since the lowest states are too close to rank with confidence.", "The crystal comes out as a metal with its U, which suits insulators: a U favours moments, and an order of charges or orbitals that would open a gap can be missed."]}, "run_times": {"this_property": ["Our DFT code, r²SCAN+U single point with Bader charges (36 atoms, 224 k-points, spin-polarised): 15 min on 16 vCPUs (Intel Xeon)."]}}